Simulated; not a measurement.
{"series": "on hydroxylated anatase TiO₂(001), with 4.7 terminal OH per nm²: a precursor of Al binds at O–H and loses Me as CH₄", "what_changes": "the rest of the precursor", "about": "These values are gathered from the members' own records, and the series may have further members that aren't given here. A pair of members is compared in the methods that have both. The methods disagree on it if two put it in opposite orders, each by more than any stated margin, and it's otherwise too close to tell if one is within that margin. Signs are counted likewise. A percentage is null where the mean size is within the margin. Agreement between methods doesn't show that they're right.", "quantities": [{"quantity": "the barrier from the lowest earlier minimum on the surface to the saddle, in eV", "methods_and_checks": ["Plane-wave PAW DFT on slabs in the DFT code, with no zero-point terms. A learned potential proposed the structures, r²SCAN+rVV10 converged them, and any other method is a single point on those. This sort of step missed our check against measurements. Against 4 measured apparent activation energies, of silanes with silica's OH and of water with Al–CH₃, with zero-point terms added, r²SCAN+rVV10 was off by 0.27 eV on average (31% of their mean size), and too low in 2. On the same structures the error was 0.26 eV (30%) in HSE06-D3(BJ), 0.28 eV (33%) in rev-vdW-DF2, 0.48 eV (56%) in RPBE. Of 5 differences over 0.3 eV between those cases, r²SCAN+rVV10 had the right sign in 3, and was off by 0.45 eV (55%) on average. One reference was measured in supercritical CO₂, and one is our slope through two measured rates. No barrier of a metal precursor, or on a nitride, was checked. As a rough test of energies, one molecule's ligand exchanges in r²SCAN+rVV10 released this share of a whole cycle's measured heat, which includes the film's condensation: 72% for Al₂O₃. RPBE has no dispersion term, so can put a state that dispersion binds, as it does a large adsorbed molecule, far too high. The methods' agreement is therefore also counted without it."], "members": [{"member": "AlMe₂(OiPr) monomer", "note": "Its own record lists a doubt.", "r²SCAN+rVV10": 0.73, "HSE06-D3(BJ)": 0.76, "rev-vdW-DF2": 0.73, "RPBE": 0.78, "ωB97M-V": 0.92}, {"member": "AlMe₃ monomer", "note": "Its own record lists a doubt.", "r²SCAN+rVV10": 0.35, "HSE06-D3(BJ)": 0.42, "rev-vdW-DF2": 0.32, "RPBE": 0.36}], "agreement": {"margin": 0.03, "all methods but RPBE": {"on_each_member's_sign": {"agree": 2, "disagree": 0}, "on_each_pair's_order": {"agree": 1, "disagree": 0}}, "all methods": {"on_each_member's_sign": {"agree": 2, "disagree": 0}, "on_each_pair's_order": {"agree": 1, "disagree": 0}}, "HSE06-D3(BJ) against r²SCAN+rVV10": {"on_each_member's_sign": {"agree": 2, "disagree": 0}, "on_each_pair's_order": {"agree": 1, "disagree": 0}, "mean_difference": 0.05, "mean_absolute_difference_as_percent_of_the_mean_size": 9.3, "mean_absolute_difference_in_changes_between_members_as_percent_of_their_mean_size": 10.5}, "rev-vdW-DF2 against r²SCAN+rVV10": {"on_each_member's_sign": {"agree": 2, "disagree": 0}, "on_each_pair's_order": {"agree": 1, "disagree": 0}, "mean_difference": -0.015, "mean_absolute_difference_as_percent_of_the_mean_size": 2.8, "mean_absolute_difference_in_changes_between_members_as_percent_of_their_mean_size": 7.9}, "RPBE against r²SCAN+rVV10": {"on_each_member's_sign": {"agree": 2, "disagree": 0}, "on_each_pair's_order": {"agree": 1, "disagree": 0}, "mean_difference": 0.03, "mean_absolute_difference_as_percent_of_the_mean_size": 5.6, "mean_absolute_difference_in_changes_between_members_as_percent_of_their_mean_size": 10.5}}}, {"quantity": "the largest rise on the whole way from the reactants to the products, any desorption included, in eV", "methods_and_checks": ["Plane-wave PAW DFT on slabs in the DFT code, with no zero-point terms. A learned potential proposed the structures, r²SCAN+rVV10 converged them, and any other method is a single point on those. This sort of step missed our check against measurements. Against 4 measured apparent activation energies, of silanes with silica's OH and of water with Al–CH₃, with zero-point terms added, r²SCAN+rVV10 was off by 0.27 eV on average (31% of their mean size), and too low in 2. On the same structures the error was 0.26 eV (30%) in HSE06-D3(BJ), 0.28 eV (33%) in rev-vdW-DF2, 0.48 eV (56%) in RPBE. Of 5 differences over 0.3 eV between those cases, r²SCAN+rVV10 had the right sign in 3, and was off by 0.45 eV (55%) on average. One reference was measured in supercritical CO₂, and one is our slope through two measured rates. No barrier of a metal precursor, or on a nitride, was checked. As a rough test of energies, one molecule's ligand exchanges in r²SCAN+rVV10 released this share of a whole cycle's measured heat, which includes the film's condensation: 72% for Al₂O₃. RPBE has no dispersion term, so can put a state that dispersion binds, as it does a large adsorbed molecule, far too high. The methods' agreement is therefore also counted without it."], "members": [{"member": "AlMe₂(OiPr) monomer", "note": "Its own record lists a doubt.", "r²SCAN+rVV10": 0.73, "HSE06-D3(BJ)": 0.76, "rev-vdW-DF2": 0.73, "RPBE": 0.78, "ωB97M-V": 0.92}, {"member": "AlMe₃ monomer", "note": "Its own record lists a doubt.", "r²SCAN+rVV10": 0.35, "HSE06-D3(BJ)": 0.42, "rev-vdW-DF2": 0.32, "RPBE": 0.36}], "agreement": {"margin": 0.03, "all methods but RPBE": {"on_each_member's_sign": {"agree": 2, "disagree": 0}, "on_each_pair's_order": {"agree": 1, "disagree": 0}}, "all methods": {"on_each_member's_sign": {"agree": 2, "disagree": 0}, "on_each_pair's_order": {"agree": 1, "disagree": 0}}, "HSE06-D3(BJ) against r²SCAN+rVV10": {"on_each_member's_sign": {"agree": 2, "disagree": 0}, "on_each_pair's_order": {"agree": 1, "disagree": 0}, "mean_difference": 0.05, "mean_absolute_difference_as_percent_of_the_mean_size": 9.3, "mean_absolute_difference_in_changes_between_members_as_percent_of_their_mean_size": 10.5}, "rev-vdW-DF2 against r²SCAN+rVV10": {"on_each_member's_sign": {"agree": 2, "disagree": 0}, "on_each_pair's_order": {"agree": 1, "disagree": 0}, "mean_difference": -0.015, "mean_absolute_difference_as_percent_of_the_mean_size": 2.8, "mean_absolute_difference_in_changes_between_members_as_percent_of_their_mean_size": 7.9}, "RPBE against r²SCAN+rVV10": {"on_each_member's_sign": {"agree": 2, "disagree": 0}, "on_each_pair's_order": {"agree": 1, "disagree": 0}, "mean_difference": 0.03, "mean_absolute_difference_as_percent_of_the_mean_size": 5.6, "mean_absolute_difference_in_changes_between_members_as_percent_of_their_mean_size": 10.5}}}, {"quantity": "the saddle's energy from the gas, in eV", "methods_and_checks": ["Plane-wave PAW DFT on slabs in the DFT code, with no zero-point terms. A learned potential proposed the structures, r²SCAN+rVV10 converged them, and any other method is a single point on those. This sort of step missed our check against measurements. Against 4 measured apparent activation energies, of silanes with silica's OH and of water with Al–CH₃, with zero-point terms added, r²SCAN+rVV10 was off by 0.27 eV on average (31% of their mean size), and too low in 2. On the same structures the error was 0.26 eV (30%) in HSE06-D3(BJ), 0.28 eV (33%) in rev-vdW-DF2, 0.48 eV (56%) in RPBE. Of 5 differences over 0.3 eV between those cases, r²SCAN+rVV10 had the right sign in 3, and was off by 0.45 eV (55%) on average. One reference was measured in supercritical CO₂, and one is our slope through two measured rates. No barrier of a metal precursor, or on a nitride, was checked. As a rough test of energies, one molecule's ligand exchanges in r²SCAN+rVV10 released this share of a whole cycle's measured heat, which includes the film's condensation: 72% for Al₂O₃. RPBE has no dispersion term, so can put a state that dispersion binds, as it does a large adsorbed molecule, far too high. The methods' agreement is therefore also counted without it."], "members": [{"member": "AlMe₂(OiPr) monomer", "note": "Its own record lists a doubt.", "r²SCAN+rVV10": -1.61, "HSE06-D3(BJ)": -1.49, "rev-vdW-DF2": -1.13, "RPBE": 0.79, "ωB97M-V": -1.4}, {"member": "AlMe₃ monomer", "note": "Its own record lists a doubt.", "r²SCAN+rVV10": -1.04, "HSE06-D3(BJ)": -1.06, "rev-vdW-DF2": -0.86, "RPBE": -0.05}], "agreement": {"margin": 0.03, "all methods but RPBE": {"on_each_member's_sign": {"agree": 2, "disagree": 0}, "on_each_pair's_order": {"agree": 1, "disagree": 0}}, "all methods": {"on_each_member's_sign": {"agree": 1, "disagree": 1}, "on_each_pair's_order": {"agree": 0, "disagree": 1}}, "HSE06-D3(BJ) against r²SCAN+rVV10": {"on_each_member's_sign": {"agree": 2, "disagree": 0}, "on_each_pair's_order": {"agree": 1, "disagree": 0}, "mean_difference": 0.05, "mean_absolute_difference_as_percent_of_the_mean_size": 5.3, "mean_absolute_difference_in_changes_between_members_as_percent_of_their_mean_size": 24.6}, "rev-vdW-DF2 against r²SCAN+rVV10": {"on_each_member's_sign": {"agree": 2, "disagree": 0}, "on_each_pair's_order": {"agree": 1, "disagree": 0}, "mean_difference": 0.33, "mean_absolute_difference_as_percent_of_the_mean_size": 24.9, "mean_absolute_difference_in_changes_between_members_as_percent_of_their_mean_size": 52.6}, "RPBE against r²SCAN+rVV10": {"on_each_member's_sign": {"agree": 1, "disagree": 1}, "on_each_pair's_order": {"agree": 0, "disagree": 1}, "mean_difference": 1.7, "mean_absolute_difference_as_percent_of_the_mean_size": 127.9, "mean_absolute_difference_in_changes_between_members_as_percent_of_their_mean_size": 247.4}}}, {"quantity": "the adsorption energy, in eV", "methods_and_checks": ["Plane-wave PAW DFT on slabs in the DFT code, with no zero-point terms. A learned potential proposed the structures, r²SCAN+rVV10 converged them, and any other method is a single point on those. This sort of step missed our check against measurements. Against 4 measured apparent activation energies, of silanes with silica's OH and of water with Al–CH₃, with zero-point terms added, r²SCAN+rVV10 was off by 0.27 eV on average (31% of their mean size), and too low in 2. On the same structures the error was 0.26 eV (30%) in HSE06-D3(BJ), 0.28 eV (33%) in rev-vdW-DF2, 0.48 eV (56%) in RPBE. Of 5 differences over 0.3 eV between those cases, r²SCAN+rVV10 had the right sign in 3, and was off by 0.45 eV (55%) on average. One reference was measured in supercritical CO₂, and one is our slope through two measured rates. No barrier of a metal precursor, or on a nitride, was checked. As a rough test of energies, one molecule's ligand exchanges in r²SCAN+rVV10 released this share of a whole cycle's measured heat, which includes the film's condensation: 72% for Al₂O₃. RPBE has no dispersion term, so can put a state that dispersion binds, as it does a large adsorbed molecule, far too high. The methods' agreement is therefore also counted without it."], "members": [{"member": "AlMe₂(OiPr) monomer", "note": "Its own record lists a doubt.", "r²SCAN+rVV10": -2.35, "HSE06-D3(BJ)": -2.26, "rev-vdW-DF2": -1.86, "RPBE": 0.01, "ωB97M-V": -2.32}, {"member": "AlMe₃ monomer", "note": "Its own record lists a doubt.", "r²SCAN+rVV10": -1.4, "HSE06-D3(BJ)": -1.48, "rev-vdW-DF2": -1.18, "RPBE": -0.42}], "agreement": {"margin": 0.03, "all methods but RPBE": {"on_each_member's_sign": {"agree": 2, "disagree": 0}, "on_each_pair's_order": {"agree": 1, "disagree": 0}}, "all methods": {"on_each_member's_sign": {"agree": 1, "disagree": 0, "too_close_to_tell": 1}, "on_each_pair's_order": {"agree": 0, "disagree": 1}}, "HSE06-D3(BJ) against r²SCAN+rVV10": {"on_each_member's_sign": {"agree": 2, "disagree": 0}, "on_each_pair's_order": {"agree": 1, "disagree": 0}, "mean_difference": 0.005, "mean_absolute_difference_as_percent_of_the_mean_size": 4.5, "mean_absolute_difference_in_changes_between_members_as_percent_of_their_mean_size": 17.9}, "rev-vdW-DF2 against r²SCAN+rVV10": {"on_each_member's_sign": {"agree": 2, "disagree": 0}, "on_each_pair's_order": {"agree": 1, "disagree": 0}, "mean_difference": 0.355, "mean_absolute_difference_as_percent_of_the_mean_size": 18.9, "mean_absolute_difference_in_changes_between_members_as_percent_of_their_mean_size": 28.4}, "RPBE against r²SCAN+rVV10": {"on_each_member's_sign": {"agree": 1, "disagree": 0, "too_close_to_tell": 1}, "on_each_pair's_order": {"agree": 0, "disagree": 1}, "mean_difference": 1.67, "mean_absolute_difference_as_percent_of_the_mean_size": 89.1, "mean_absolute_difference_in_changes_between_members_as_percent_of_their_mean_size": 145.3}}}, {"quantity": "the reaction energy, in eV", "methods_and_checks": ["Plane-wave PAW DFT on slabs in the DFT code, with no zero-point terms. A learned potential proposed the structures, r²SCAN+rVV10 converged them, and any other method is a single point on those. This sort of step missed our check against measurements. Against 4 measured apparent activation energies, of silanes with silica's OH and of water with Al–CH₃, with zero-point terms added, r²SCAN+rVV10 was off by 0.27 eV on average (31% of their mean size), and too low in 2. On the same structures the error was 0.26 eV (30%) in HSE06-D3(BJ), 0.28 eV (33%) in rev-vdW-DF2, 0.48 eV (56%) in RPBE. Of 5 differences over 0.3 eV between those cases, r²SCAN+rVV10 had the right sign in 3, and was off by 0.45 eV (55%) on average. One reference was measured in supercritical CO₂, and one is our slope through two measured rates. No barrier of a metal precursor, or on a nitride, was checked. As a rough test of energies, one molecule's ligand exchanges in r²SCAN+rVV10 released this share of a whole cycle's measured heat, which includes the film's condensation: 72% for Al₂O₃. RPBE has no dispersion term, so can put a state that dispersion binds, as it does a large adsorbed molecule, far too high. The methods' agreement is therefore also counted without it."], "members": [{"member": "AlMe₂(OiPr) monomer", "note": "Its own record lists a doubt.", "r²SCAN+rVV10": -3.57, "HSE06-D3(BJ)": -3.53, "rev-vdW-DF2": -3.3, "RPBE": -2.43, "ωB97M-V": -3.41}, {"member": "AlMe₃ monomer", "note": "Its own record lists a doubt.", "r²SCAN+rVV10": -3.01, "HSE06-D3(BJ)": -2.97, "rev-vdW-DF2": -2.76, "RPBE": -2.12}], "agreement": {"margin": 0.03, "all methods but RPBE": {"on_each_member's_sign": {"agree": 2, "disagree": 0}, "on_each_pair's_order": {"agree": 1, "disagree": 0}}, "all methods": {"on_each_member's_sign": {"agree": 2, "disagree": 0}, "on_each_pair's_order": {"agree": 1, "disagree": 0}}, "HSE06-D3(BJ) against r²SCAN+rVV10": {"on_each_member's_sign": {"agree": 2, "disagree": 0}, "on_each_pair's_order": {"agree": 1, "disagree": 0}, "mean_difference": 0.04, "mean_absolute_difference_as_percent_of_the_mean_size": 1.2, "mean_absolute_difference_in_changes_between_members_as_percent_of_their_mean_size": 0.0}, "rev-vdW-DF2 against r²SCAN+rVV10": {"on_each_member's_sign": {"agree": 2, "disagree": 0}, "on_each_pair's_order": {"agree": 1, "disagree": 0}, "mean_difference": 0.26, "mean_absolute_difference_as_percent_of_the_mean_size": 7.9, "mean_absolute_difference_in_changes_between_members_as_percent_of_their_mean_size": 3.6}, "RPBE against r²SCAN+rVV10": {"on_each_member's_sign": {"agree": 2, "disagree": 0}, "on_each_pair's_order": {"agree": 1, "disagree": 0}, "mean_difference": 1.01, "mean_absolute_difference_as_percent_of_the_mean_size": 30.9, "mean_absolute_difference_in_changes_between_members_as_percent_of_their_mean_size": 44.6}}}]}